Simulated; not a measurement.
{"formula": "La3SnN2", "space_group": "Pmmn", "property": "surface energy and work function", "of": {"face": "(0 1 0)", "terminations": ["N, with La at 0.49 Å beneath it as cut", "LaSn, with N at 2.39 Å beneath it as cut"]}, "method": {"name": "r²SCAN+rVV10 on a slab", "program": "dft", "known_error": "In our r²SCAN tests, work functions were 0.2 eV too low on average and up to 0.7 (37 faces of 16 crystals), and five elements' mean surface energies within 21% of measurement; compounds' are untested."}, "notes": ["The surface stress is rough: in our test on one face of a metal, it went from 0.8 to 1.9 N/m with the mesh and the thickness.", "The cut breaks 8.6 La–Sn (3.58 Å), 4.3 La–La (3.86 Å) and 4.3 La–N (2.41 Å) bonds per nm², for the two new faces together.", "The slab's two sides differ, so its energy and stress are their means, and any pair of numbers is in the order of the terminations.", "The slab is bare and stoichiometric. A learned potential (PET-OMat) chose its cut and starting positions, from which r²SCAN+rVV10 relaxed it, with its middle held. A reconstruction may have been missed, and no other thickness was tried.", "The values leave out spin–orbit coupling."], "structure": {"origin_choice": 2, "cell": {"a": 4.149, "b": 12.764, "c": 5.634}, "sites": [["La", "2a", 0.25, 0.25, 0.2093], ["La", "4e", 0.25, 0.0242, 0.753], ["Sn", "2b", 0.25, 0.75, 0.3239], ["N", "4e", 0.25, 0.0624, 0.1623]], "relaxed_in": "r²SCAN+rVV10", "starting_structure": "a calculated one from the Alexandria database", "slab": {"atoms": 12, "thickness_A": 12.8, "surface_cell": {"a": 4.15, "b": 5.63, "gamma": 90.0}}}, "values": {"mean_surface_energy_J_per_m2": 0.93, "work_function_eV": [2.86, 4.12], "mean_tensile_surface_stress_averaged_over_directions_N_per_m": 0.7, "outer_atoms_move_out_from_slab_middle_A": [{"N": -0.2}, {"La": -0.15, "Sn": -0.05}]}, "ground_state": {"method": "r²SCAN+rVV10", "program": "dft", "energy_above_hull_meV_per_atom": 48, "magnetic_order": "none"}, "run_times": {"this_property": ["The learned potential PET-OMat, first guess at the structure, which DFT may not use (12 atoms): 12 s on 4 vCPUs (AMD EPYC).", "The learned potential PET-OMat, screening and relaxations of candidate slabs, 3 runs (at most 112 atoms): from 32 s (1 face) to 3.6 min (12 faces) on 16 vCPUs (Intel Xeon), summing to 4.9 min.", "r²SCAN+rVV10 relaxation in a fixed cell, 3 runs (cell with vacuum): from 18 s (12 atoms, 63 k-points, 6 steps) to 43 s (24 atoms, 27 k-points, 7 steps) on 16 vCPUs, summing to 84 s.", "r²SCAN+rVV10 single point, 6 runs: from 15 s (12 atoms, 140 k-points, cell with vacuum) to 51 s (24 atoms, 56 k-points, cell with vacuum) on 16 vCPUs, summing to 2.9 min.", "Together these used 2.5 vCPU-hours.", "These runs were for 3 cuts of its faces together."]}}